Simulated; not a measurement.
{"material": "Al0.75Sc0.25N with Mg on 8.33% of the cation sites and Hf on 8.33% of the cation sites, stress-free", "series": ["Wurtzites with 4 Mg on cation sites and 4 Hf on cation sites, in a cell of 48 formula units, stress-free: the host changes", "Al0.75Sc0.25N with 4 Mg on cation sites and 4 X on cation sites, in a cell of 48 formula units, stress-free: the element X changes", "Al0.75Sc0.25N with n Mg on cation sites and n Hf on cation sites, in a cell of 48 formula units, stress-free: the number n changes", "Al0.75Sc0.25N with 4 X on cation sites and 4 Hf on cation sites, in a cell of 48 formula units, stress-free: the element X changes"], "method": "Plane-wave PAW DFT in our DFT code, with static nuclei, in a neutral periodic cell of 48 formula units, Al28Sc12Hf4Mg4N48. Structures were searched with the learned potential PET-MAD, which also proposed the steps, and relaxed on r²SCAN+rVV10's forces at the k-point (¼, ¼, ¼). Values in r²SCAN, PBEsol and LDA are each relaxed again in that functional, on its own lattice, and HSE06's are single points on the r²SCAN+rVV10 structures. Energies, gaps and charges are taken on four k-points that include Γ, after a search for lower electronic states, which also tries spin in the main method, and in the others if the gap is narrow. A gap is between the last filled and the first empty level there, a defect's included. The smooth cutoff is centred at 570 eV, or 510 eV in HSE06. The cell's size and c/a are free, and it keeps its hexagonal or cubic shape. The cations are in one fixed quasi-random arrangement. Coordinations are Hoppe's effective ones, with their weighted bond lengths. The layered structure is the wurtzite's own cell, relaxed with each column's mean buckling held at zero, so it needn't be a minimum. Rock salt and zinc blende have a quasi-random arrangement of their own. Two cells' levels are lined up by the mean electrostatic potential at their N atoms. There is no vibrational, surface or interface energy.", "known_errors": ["The checks against measurements give mean differences, for r²SCAN+rVV10 unless another method is named. Our marks were set beforehand. A value's is in brackets, and changes between compositions or stresses have to be within 50% of their size, with 80% going the right way.", "The lattice constant a, against AlScN and GaScN films: 0.8% off on 13 values (mark 1%); the changes are 31% off; 9 of 9 go the right way. This met our marks.", "The ratio c/a, against AlScN, AlBN, GaScN and ZnMgO films: 0.9% off on 20 values (mark 1.5%); the changes are 33% off; 12 of 12 go the right way. This met our marks.", "The HSE06 gap, against AlScN, AlBN, AlYN and ZnMgO films: 12% off on 13 values (mark 10%); the changes are 39% off; 7 of 8 go the right way. This missed our marks.", "The dopant's share past which rock salt is lower than wurtzite, against where it first appears in films: 33% off on 4 values (mark 25%). This missed our marks. It's 49% against 35 to 40% in AlScN, 37% against 58% in ZnMgO, and 19% against 30% in AlCrN.", "Other dopants weren't checked, nor the effects of vacancies or strain.", "VASP's r²SCAN+rVV10 differs by 1% on 7 energies (of 339 meV per formula unit on average).", "In undoped crystals, on 33 energies (of 350 meV per formula unit on average), the differences from the RPA are 3% for r²SCAN+rVV10, 5% for r²SCAN, 9% for PBEsol, 6% for LDA and 4% for HSE06.", "A doped cell's stress-free phases are searched twice, the second time harder. So a lower form may remain.", "Another quasi-random arrangement of the dopants changed 36 energies between phases by 5% on average, and 27 meV per formula unit at most."], "energy_over_the_wurtzite_phase_meV_per_formula_unit": {"layered hexagonal (held flat)": {"r²SCAN+rVV10": 47.2, "r²SCAN": 57.5, "PBEsol": 17.3, "LDA": 8.1, "HSE06": 45.7, "methods_agree_on_the_sign": "yes"}, "rock salt": {"r²SCAN+rVV10": 50.0, "r²SCAN": 96.3, "PBEsol": -17.2, "LDA": -41.1, "HSE06": 61.4, "methods_agree_on_the_sign": "no"}, "zinc blende": {"r²SCAN+rVV10": 120.6, "r²SCAN": 119.0, "PBEsol": 112.6, "LDA": 117.2, "HSE06": 124.7, "methods_agree_on_the_sign": "yes"}}, "lowest_of_these": {"r²SCAN+rVV10": "wurtzite", "r²SCAN": "wurtzite", "PBEsol": "rock salt", "LDA": "rock salt", "HSE06": "wurtzite"}, "changes": {"from": "AlN with Sc on 25% of the cation sites, stress-free", "the layered hexagonal (held flat) phase's energy over the wurtzite phase's, in meV per formula unit": {"r²SCAN+rVV10": -64.4, "r²SCAN": -64.8, "PBEsol": -57.5, "LDA": -58.3, "HSE06": -64.0, "methods_agree_on_the_sign": "yes"}, "the rock salt phase's energy over the wurtzite phase's, in meV per formula unit": {"r²SCAN+rVV10": -107.7, "r²SCAN": -106.1, "PBEsol": -91.7, "LDA": -94.5, "HSE06": -98.9, "methods_agree_on_the_sign": "yes"}, "the zinc blende phase's energy over the wurtzite phase's, in meV per formula unit": {"r²SCAN+rVV10": 20.8, "r²SCAN": 20.1, "PBEsol": 19.2, "LDA": 20.7, "HSE06": 21.0, "methods_agree_on_the_sign": "yes"}, "the wurtzite phase's gap, in eV": {"r²SCAN+rVV10": -1.15, "r²SCAN": -1.17, "PBEsol": -1.02, "LDA": -1.02, "HSE06": -1.21, "methods_agree_on_the_sign": "yes"}, "the wurtzite phase's last filled and first empty levels, in eV": {"HSE06": [0.58, -0.63]}}, "phases": {"wurtzite": {"search": "PET-MAD relaxed 51 starts, of which 51 kept this phase, and r²SCAN+rVV10 refined 2.", "r²SCAN+rVV10": {"a_A": 3.297, "c_A": 4.991, "c_over_a": 1.514, "mean_u": 0.3982, "least_and_most_buckling_of_a_column_A": [0.31, 0.63], "volume_per_cation_site_A3": 23.5, "by_element": {"Al": {"coordination": 3.9, "bond_A": 1.905, "bader_charge_e": 2.49}, "Hf": {"coordination": 4.0, "bond_A": 2.04, "bader_charge_e": 2.32}, "Sc": {"coordination": 4.0, "bond_A": 2.084, "bader_charge_e": 1.89}, "Mg": {"coordination": 3.9, "bond_A": 2.072, "bader_charge_e": 1.7}, "N": {"coordination": 3.8, "bond_A": 1.957, "bader_charge_e": -2.26}}}, "r²SCAN": {"a_A": 3.299, "c_A": 5.014}, "PBEsol": {"a_A": 3.307, "c_A": 4.961}, "LDA": {"a_A": 3.284, "c_A": 4.901}, "gap_eV": {"r²SCAN+rVV10": 2.78, "r²SCAN": 2.8, "PBEsol": 2.41, "LDA": 2.38, "HSE06": 3.6}}, "layered hexagonal (held flat)": {"r²SCAN+rVV10": {"a_A": 3.455, "c_A": 4.322, "c_over_a": 1.251, "mean_u": 0.5, "least_and_most_buckling_of_a_column_A": [0.0, 0.0], "volume_per_cation_site_A3": 22.34, "by_element": {"Al": {"coordination": 4.4, "bond_A": 1.974, "bader_charge_e": 2.51}, "Hf": {"coordination": 4.8, "bond_A": 2.083, "bader_charge_e": 2.35}, "Sc": {"coordination": 4.9, "bond_A": 2.116, "bader_charge_e": 1.89}, "Mg": {"coordination": 4.7, "bond_A": 2.119, "bader_charge_e": 1.7}, "N": {"coordination": 4.5, "bond_A": 2.024, "bader_charge_e": -2.27}}}, "r²SCAN": {"a_A": 3.46, "c_A": 4.329}, "PBEsol": {"a_A": 3.46, "c_A": 4.311}, "LDA": {"a_A": 3.433, "c_A": 4.271}, "gap_eV": {"r²SCAN+rVV10": 1.84, "r²SCAN": 1.87, "PBEsol": 1.45, "LDA": 1.38, "HSE06": 2.62}, "last_filled_and_first_empty_levels'_shifts_from_the_wurtzite_phase_eV": {"HSE06": [0.8, -0.18]}}, "rock salt": {"search": "PET-MAD relaxed 51 starts, of which 51 kept this phase, and r²SCAN+rVV10 refined 2.", "r²SCAN+rVV10": {"a_A": 4.244, "volume_per_cation_site_A3": 19.11, "by_element": {"Al": {"coordination": 5.8, "bond_A": 2.072, "bader_charge_e": 2.52}, "Sc": {"coordination": 5.9, "bond_A": 2.171, "bader_charge_e": 1.89}, "Mg": {"coordination": 5.9, "bond_A": 2.181, "bader_charge_e": 1.71}, "Hf": {"coordination": 5.9, "bond_A": 2.154, "bader_charge_e": 2.39}, "N": {"coordination": 5.8, "bond_A": 2.108, "bader_charge_e": -2.29}}}, "r²SCAN": {"a_A": 4.251}, "PBEsol": {"a_A": 4.244}, "LDA": {"a_A": 4.208}, "gap_eV": {"r²SCAN+rVV10": 1.61, "r²SCAN": 1.63, "PBEsol": 1.14, "LDA": 1.08, "HSE06": 2.36}, "last_filled_and_first_empty_levels'_shifts_from_the_wurtzite_phase_eV": {"HSE06": [0.62, -0.62]}}, "zinc blende": {"search": "PET-MAD relaxed 51 starts, of which 51 kept this phase, and r²SCAN+rVV10 refined 2.", "r²SCAN+rVV10": {"a_A": 4.564, "volume_per_cation_site_A3": 23.77, "by_element": {"Al": {"coordination": 4.0, "bond_A": 1.914, "bader_charge_e": 2.48}, "Sc": {"coordination": 3.9, "bond_A": 2.07, "bader_charge_e": 1.86}, "Mg": {"coordination": 4.0, "bond_A": 2.073, "bader_charge_e": 1.69}, "Hf": {"coordination": 3.9, "bond_A": 2.039, "bader_charge_e": 2.28}, "N": {"coordination": 3.8, "bond_A": 1.963, "bader_charge_e": -2.24}}}, "r²SCAN": {"a_A": 4.572}, "PBEsol": {"a_A": 4.567}, "LDA": {"a_A": 4.529}, "gap_eV": {"r²SCAN+rVV10": 2.59, "r²SCAN": 2.63, "PBEsol": 2.15, "LDA": 2.15, "HSE06": 3.28}, "last_filled_and_first_empty_levels'_shifts_from_the_wurtzite_phase_eV": {"HSE06": [-0.03, -0.34]}}}, "r²SCAN+rVV10_structure_of_the_wurtzite_phase": {"cell_A": [[9.891, 0.0, 0.0], [0.0, 11.422, 0.0], [0.0, 0.0, 9.983]], "fractional_positions": {"Al": "0.0006 0.0013 0.0034; 0.1618 0.2474 0.0137; 0.9923 0.1579 0.2480; 0.1625 0.4155 0.2464; 0.9907 0.9952 0.5007; 0.9946 0.1568 0.7570; 0.9978 0.4999 0.0087; 0.1567 0.9210 0.2580; 0.9975 0.5085 0.4980; 0.1560 0.7540 0.5064; 0.9948 0.6749 0.7514; 0.1595 0.9212 0.7487; 0.3391 0.1689 0.2576; 0.5044 0.4078 0.2604; 0.5144 0.2478 0.5014; 0.3376 0.4979 0.0167; 0.5005 0.7521 0.0032; 0.5080 0.9212 0.2555; 0.5025 0.7540 0.5000; 0.5007 0.9196 0.7524; 0.8395 0.2445 0.0042; 0.6684 0.1617 0.2561; 0.8289 0.2420 0.5000; 0.6740 0.1572 0.7523; 0.8364 0.7536 0.0054; 0.8347 0.9211 0.2539; 0.6692 0.4984 0.4958; 0.8412 0.9193 0.7537", "Hf": "0.1567 0.2479 0.4829; 0.1642 0.4171 0.7570; 0.8380 0.4079 0.7427; 0.6729 0.6767 0.7443", "Sc": "0.1569 0.7534 0.9900; 0.3269 0.9987 0.0083; 0.5028 0.2520 0.0000; 0.3361 0.9902 0.4828; 0.3320 0.1601 0.7410; 0.4996 0.4124 0.7415; 0.3298 0.6788 0.2426; 0.3331 0.5054 0.4767; 0.3321 0.6742 0.7433; 0.6726 0.9952 0.9878; 0.8352 0.4099 0.2512; 0.6668 0.6711 0.2495", "Mg": "0.0019 0.6727 0.2522; 0.6733 0.9990 0.5030; 0.6655 0.5017 0.0024; 0.8393 0.7549 0.4920", "N": "0.0014 0.0026 0.1923; 0.1641 0.2458 0.2113; 0.9848 0.1582 0.4386; 0.1488 0.4197 0.4409; 0.9994 0.0029 0.6930; 0.1454 0.2471 0.6905; 0.0024 0.1668 0.9484; 0.1679 0.4158 0.9632; 0.0092 0.4956 0.1931; 0.1658 0.7705 0.1908; 0.0120 0.6617 0.4563; 0.1484 0.9133 0.4476; 0.0020 0.5120 0.6939; 0.1522 0.7593 0.7059; 0.9825 0.6548 0.9419; 0.1541 0.9281 0.9361; 0.3316 0.0050 0.2255; 0.5016 0.2462 0.2096; 0.3445 0.1774 0.4534; 0.5130 0.4092 0.4557; 0.3316 0.9864 0.6983; 0.5165 0.2366 0.6944; 0.3188 0.1739 0.9498; 0.4869 0.4224 0.9452; 0.3350 0.4859 0.2144; 0.4998 0.7675 0.1896; 0.3298 0.6861 0.4618; 0.5091 0.9059 0.4407; 0.3260 0.4990 0.6864; 0.5038 0.7645 0.6909; 0.3416 0.6583 0.9614; 0.4922 0.9070 0.9402; 0.6662 0.0034 0.1998; 0.8333 0.2339 0.1926; 0.6700 0.1752 0.4433; 0.8376 0.4132 0.4698; 0.6704 0.9954 0.7204; 0.8363 0.2319 0.6911; 0.6827 0.1738 0.9392; 0.8487 0.4059 0.9482; 0.6571 0.4915 0.2084; 0.8336 0.7647 0.1922; 0.6551 0.6590 0.4626; 0.8420 0.9233 0.4378; 0.6731 0.5009 0.6930; 0.8441 0.7615 0.7020; 0.6677 0.6812 0.9510; 0.8535 0.9117 0.9433"}}, "run_times": ["one phase's search with PET-MAD, and its r²SCAN+rVV10 relaxations in our DFT code, 6 runs (96 atoms): 122 to 234 s each on 8 vCPUs (AMD EPYC 9755, Intel Xeon).", "one route's r²SCAN+rVV10 relaxations and elastic bands in our DFT code, with starts and steps from PET-MAD (96 atoms): 684 s on 8 vCPUs (AMD EPYC 9755).", "r²SCAN+rVV10 single points in our DFT code, with a search for lower electronic states and Bader charges (96 atoms): 809 s on 8 vCPUs (AMD EPYC 9755).", "the phases, bands and saddle relaxed again in r²SCAN, in our DFT code, with steps from PET-MAD (96 atoms): 530 s on 8 vCPUs (AMD EPYC 9755).", "r²SCAN single points in our DFT code, with a search for lower electronic states (96 atoms): 352 s on 8 vCPUs (AMD EPYC 9755).", "the phases, bands and saddle relaxed again in PBEsol, in our DFT code, with steps from PET-MAD (96 atoms): 534 s on 8 vCPUs (AMD EPYC 9755).", "PBEsol single points in our DFT code, with a search for lower electronic states (96 atoms): 107 s on 8 vCPUs (AMD EPYC 9755).", "the phases, bands and saddle relaxed again in LDA, in our DFT code, with steps from PET-MAD (96 atoms): 644 s on 8 vCPUs (AMD EPYC 9755).", "LDA single points in our DFT code, with a search for lower electronic states (96 atoms): 103 s on 8 vCPUs (AMD EPYC 9755).", "HSE06 single points in our DFT code, with a search for lower electronic states (96 atoms): 43 s on one H100."]}